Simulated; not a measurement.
{"formula": "CaAgGa2Al", "space_group": "I-4m2", "property": "electric field gradients and quadrupole couplings", "method": {"name": "r²SCAN", "program": "dft", "known_error": "In our tests on 74 crystals, 83 quadrupole couplings of various elements lay typically 10% from the measured ones, and within 25% four times in five, though small ones can be far off."}, "notes": ["The gradients are for atoms at rest. Vzz is the tensor's principal value of largest size. A coupling is the size of eQVzz/h, for the isotope's tabulated quadrupole moment Q (Stone, IAEA, INDC(NDS)-0833, 2021)."], "caution": "Some of these results are doubtful; see the notes after them.", "values": {"sites": {"Ca": {"Vzz_1e21_V_per_m2": 0.86, "asymmetry": 0.0, "isotope": "43Ca", "quadrupole_coupling_size_MHz": 0.848, "highest_NQR_line_MHz": 0.182}, "Ag": {"Vzz_1e21_V_per_m2": -1.97, "asymmetry": 0.0}, "Ga": {"Vzz_1e21_V_per_m2": 2.53, "asymmetry": 0.56, "isotope": "69Ga", "quadrupole_coupling_size_MHz": 10.5, "highest_NQR_line_MHz": 5.5}, "Al": {"Vzz_1e21_V_per_m2": -1.03, "asymmetry": 0.0, "Vzz_axis": "along c", "isotope": "27Al", "quadrupole_coupling_size_MHz": 3.64, "highest_NQR_line_MHz": 1.09}}}, "structure": {"cell": {"a": 4.221, "c": 11.153}, "sites": [["Ca", "2a", 0, 0, 0], ["Ag", "2c", 0, 0.5, 0.25], ["Ga", "4e", 0, 0, 0.3896], ["Al", "2d", 0, 0.5, 0.75]], "relaxed_in": "r²SCAN", "starting_structure": "a calculated one from the Alexandria database"}, "ground_state": {"method": "r²SCAN", "program": "dft", "energy_above_hull_meV_per_atom": 0, "magnetic_order": "none"}, "notes_on_the_results": {"notes": ["By Löwdin's projections, Al's p orbital along the axis of Vzz holds 0.77 electrons, and the two across it 0.74 each on average. These counts move charge from anions to cations, so they compare only between sites with like neighbours, and to about 0.03 electron. In our tests an imbalance of under 0.2 electron followed the gradient poorly.", "At Ca, Ag and Ga, a coarser mesh of k-points may change the gradient by up to a quarter, or by 0.04 × 10²¹ V/m² where it is small."]}, "run_times": {"this_property": ["r²SCAN single point with electric field gradients, 2 runs (5 atoms): 24 s (1,944 k-points) and 31 s (4,000 k-points) on 4 vCPUs (AMD EPYC).", "r²SCAN single point (5 atoms, 864 k-points): 14 s on 4 vCPUs (AMD EPYC).", "Together these used 4.6 vCPU-minutes."]}}